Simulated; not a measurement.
{"formula": "MgTiPd2Bi2", "space_group": "I-42d", "property": "electric field gradients and quadrupole couplings", "method": {"name": "r²SCAN", "program": "dft", "known_error": "In our tests on 74 crystals, 83 quadrupole couplings of various elements lay typically 10% from the measured ones, and within 25% four times in five, though small ones can be far off."}, "notes": ["The gradients are for atoms at rest. Vzz is the tensor's principal value of largest size. A coupling is the size of eQVzz/h, for the isotope's tabulated quadrupole moment Q (Stone, IAEA, INDC(NDS)-0833, 2021, and for Bi arXiv:2503.19488). The gradients are calculated with harder PAW data than usual, which can change the gradients at elements other than Bi by about a tenth.", "Spin–orbit coupling is left out, which can move the gradients at and beside Bi. In our tests it moved some heavy elements' by next to nothing, and Bi's in Bi₂Se₃ by over half.", "The remaining notes are on the crystal's structure and ground state.", "The ground state's two gaps alone don't show whether spin–orbit coupling has inverted the bands.", "Without spin–orbit coupling, the gap in r²SCAN of a compound of Pb, Bi or Po can be far wider than the real one, as it is in PbTe and Bi₂Te₃."], "values": {"sites": {"Mg": {"Vzz_1e21_V_per_m2": 0.103, "asymmetry": 0.0, "isotope": "25Mg", "quadrupole_coupling_size_MHz": 0.498, "highest_NQR_line_MHz": 0.149}, "Ti": {"Vzz_1e21_V_per_m2": -0.42, "asymmetry": 0.0, "isotope": "49Ti", "quadrupole_coupling_size_MHz": 2.49, "highest_NQR_line_MHz": 0.533}, "Pd": {"Vzz_1e21_V_per_m2": null}, "Bi": {"Vzz_1e21_V_per_m2": -9.9, "asymmetry": 0.49, "Vzz_axis": "at right angles to c", "isotope": "209Bi", "quadrupole_coupling_size_MHz": 101, "highest_NQR_line_MHz": 16.5}}}, "structure": {"cell": {"a": 6.358, "c": 12.828}, "sites": [["Mg", "4a", 0, 0, 0], ["Ti", "4b", 0, 0, 0.5], ["Pd", "8d", 0.2705, 0.25, 0.125], ["Bi", "8c", 0, 0, 0.2444]], "relaxed_in": "r²SCAN", "starting_structure": "a calculated one from the Open Quantum Materials Database"}, "ground_state": {"method": "r²SCAN", "program": "dft", "energy_above_hull_meV_per_atom": 0, "magnetic_order": "none"}, "notes_on_the_results": {"notes": ["In 10²¹ V/m², Vzz comes out as +3.67 (asymmetry 0.74) at Pd. That isn't given as a value, since it's what is left of large parts that cancel, on which our codes have disagreed.", "By Löwdin's projections, Bi's p orbital along the axis of Vzz holds 1.31 electrons, and the two across it 1.32 each on average. These counts move charge from anions to cations, so they compare only between sites with like neighbours, and to about 0.03 electron. In our tests an imbalance of under 0.2 electron followed the gradient poorly."]}, "run_times": {"this_property": ["r²SCAN single point with electric field gradients (12 atoms, 147 k-points, 800 eV cutoff): 45 s on 4 vCPUs (AMD EPYC).", "r²SCAN single point (12 atoms, 147 k-points): 25 s on 4 vCPUs (AMD EPYC).", "Together these used 4.7 vCPU-minutes."]}}